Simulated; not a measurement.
{"property": "adsorption energy", "adsorbate": "Si2H6", "adsorbate_name": "disilane", "adsorbate_formula": "H6Si2", "surface": "bare C54-TiSi₂(001)", "series": ["Adsorption of Si2H6 on bare silicides and aluminides, changing the compound"], "definition": "The energy of the slab with one adsorbate, less those of the relaxed clean slab and the free adsorbate, so that a negative one means binding. It has no zero-point, thermal or spin–orbit term.", "method": "Plane-wave PAW DFT, with a dipole correction and Gaussian smearing of 0.2 eV, extrapolated to none. r²SCAN+rVV10 relaxed the slabs at a cutoff of 570 eV with a shifted 2×2 mesh, and their energies are single points with a Γ-centred 3×3 mesh. rev-vdW-DF2, vdW-DF2, optB88-vdW and RPBE each relaxed the lowest structure and its references again, with no search of its own (so a looser form may be lower in it) and with the slab scaled to its own lattice, at 510 eV (570 for vdW-DF2 and optB88-vdW). The free adsorbate is in a box, at Γ with 0.01 eV of smearing. The DFT code's cutoffs are the middle of a smooth edge, and its single points have its search for lower electronic states. The slab's runs have no spin.", "slab": "The slab was cut from the bulk crystal, with 4 atomic layers. The lowest 2 are held at the bulk's places. Its cell has 32 Ti and 64 Si, and one adsorbate on one side, which is 0.64 per nm².", "search": "The learned potential PET-MAD with D3 and another learned potential proposed poses from 240 starts and 48 further moves. DFT took a few steps in 10 trials, and went on to relax 3. The search was for the whole molecule, and didn't look for its reactions, whose products may lie much lower. Starts were put in contact, so a barrier may lie between the gas and a structure here.", "known_errors": "This sort of face wasn't checked against measurements. On others r²SCAN+rVV10 mostly bound small adsorbates too strongly, with mean errors of 23% for atoms, radicals and CO on bare metals, 31% for other molecules there and 41% on bare conducting compounds. Against the RPA on its own structures, on Cu, Ru, Mo and TiN, r²SCAN+rVV10 bound molecules more strongly by 0.42 eV on average (44%, in 38 cases), and atoms and radicals by 0.45 eV (12%, in 17). rev-vdW-DF2 did so by 21% and 13%. In 70 random cases, two searches that were at least as thorough as this one differed by over 0.05 eV in five (by up to 1.2 eV, or about 50%), and in a sixth only one of them found a minimum with the molecule whole. So a lower structure is missed in a few per cent or more. In 25 cases, 1.3 to 2 times the area moved the energy by 0.02 eV on average (1%), and 0.19 at most. On ten metallic faces two more held layers moved CO's and O's energies by 0.06 eV on average (2%), and by 0.13 at most.", "notes": ["This four-layer slab takes a slight (2×1) distortion, which is calculated and not a measured one.", "The energies here count from a higher, metastable form."], "doubts": ["Some of these results are doubtful; see the notes after them."], "adsorption_energy_eV": {"r²SCAN+rVV10": -1.66, "rev-vdW-DF2": null, "vdW-DF2": null, "optB88-vdW": null, "RPBE": -0.63}, "why_null": {"rev-vdW-DF2": "It didn't keep this form in that functional. It is split into H5Si2 (bonded to the surface's Si and Ti) and H (bonded to the surface's Ti). Within the adsorbate 1 Si–H bond opened.", "vdW-DF2": "The slab doesn't keep its form in that functional, where atoms of the clean one moved by up to 2.4 Å.", "optB88-vdW": "It didn't keep this form in that functional. It is split into 2 × SiH3 (bonded to the surface's Si and Ti). Within the adsorbate 1 Si–Si bond opened."}, "agreement": "The 2 functionals agree on the sign. They span 1.03 eV, or 62% of r²SCAN+rVV10's value.", "lower_product_from_another_start": {"about": "So in r²SCAN+rVV10 the whole adsorbate is at best metastable. The barrier to this wasn't calculated and may be high, and other products may lie lower.", "binding": "It is split into 2 × SiH3 (bonded to the surface's Si and Ti). Within the adsorbate 1 Si–Si bond opened.", "energy_from_the_same_zero_eV": {"r²SCAN+rVV10": -2.26, "rev-vdW-DF2": -2.09, "vdW-DF2": null, "optB88-vdW": -1.99, "RPBE": -1.06}, "why_null": {"vdW-DF2": "The slab doesn't keep its form in that functional, where atoms of the clean one moved by up to 2.4 Å."}}, "in_r²SCAN+rVV10": {"geometry": {"about": "A bond here is a distance within 0.4 Å of the sum of two covalent radii, or 0.3 Å with H.", "binding": "1 of its Si is bonded to 1 Si and 1 Ti of the surface; 3 of its H are each bonded to 1 Ti of the surface; 1 of its Si is bonded to 2 Si and 2 Ti of the surface.", "bonds_to_the_surface": {"adsorbate Si (which had bonds to 3 H and 1 Si) to surface Ti": {"ang": [2.59, 2.9, 2.92], "bond_index_ICOBI": [0.33, 0.15, 0.14]}, "adsorbate H (which had bonds to 1 Si) to surface Ti": {"ang": [1.87, 1.88, 1.92], "bond_index_ICOBI": [0.34, 0.33, 0.23]}, "adsorbate Si (which had bonds to 3 H and 1 Si) to surface Si": {"ang": [2.36, 2.39, 2.42], "bond_index_ICOBI": [0.72, 0.56, 0.59]}}, "height_of_its_lowest_Si_over_the_outermost_Si_and_Ti_ang": 1.87, "its_most_changed_bonds_free_and_adsorbed_ang": {"Si–Si": [[2.335, 2.838]], "Si–H": [[1.485, 1.757], [1.485, 1.748], [1.485, 1.614], [1.485, 1.491]]}, "largest_move_in_the_slab_but_for_H_ang": {"Si": 0.27}, "shortest_distance_to_its_periodic_images_ang": 8.1}, "parts_of_the_energy_eV": {"straining_the_slab": 0.33, "straining_the_adsorbate": 4.6, "joining_the_two_in_those_shapes": -6.59}, "rVV10's_term_within_the_whole_eV": -0.4, "bader_charges_e": {"warning": "Some basins in these runs were ill defined or lay off the nuclei, so these charges are less sure than usual.", "net_on_the_adsorbate's_atoms": -1.05, "at_its_closest_bonds_before_and_after": {"adsorbate H (which had bonds to 1 Si)": [-0.68, -0.63], "surface Si": [-0.66, -0.47], "adsorbate Si (which had bonds to 3 H and 1 Si)": [2.05, 1.74], "surface Ti": [1.23, 1.26]}}, "dipole_of_the_free_adsorbate_debye": 0.0, "work_function_clean_and_covered_eV": [3.84, 4.09], "d_band_centre_of_the_clean_site_from_the_fermi_level_eV": {"Ti": 0.96}, "structure": {"about": "In Å, from the slab's nearest atom, with z along the outward normal.", "cell_ang": [[12.547, 0.0, 0.0], [-1.763, 12.492, 0.0], [0.0, 0.0, 27.0]], "adsorbate": ["Si -3.13 1.85 2.09", "H -1.94 2.16 2.94", "H -3.70 3.33 1.80", "H -4.22 1.27 2.91", "Si -2.17 -0.80 1.75", "H -0.52 -0.20 1.79", "H -3.85 -1.29 1.79", "H -2.09 -1.02 3.22"], "nearest_atoms_of_the_slab": ["Ti 0.00 0.00 0.00", "Ti -4.38 -1.56 0.01", "Ti -3.59 3.15 -0.11", "Si -1.71 -2.22 -0.08", "Si -2.67 0.73 -0.01", "Si -4.44 5.81 -0.08", "Si -5.27 0.86 -0.18", "Si -6.29 3.87 -0.17", "Si 0.84 -2.51 -0.15", "Si -1.85 5.29 -0.17", "Si -0.73 2.52 -0.16", "Si -3.49 -4.22 -0.09", "Si 1.85 2.02 -0.10", "Si 2.74 -0.46 -0.12", "Si -6.21 -3.57 -0.11", "Si -7.13 -1.09 -0.12"]}}, "as_the_other_functionals_relaxed_it": {"RPBE": {"lattice_longer_by_percent": 1.3, "bond_from_its_Si_to_Ti_ang": 2.62}}, "orbital_levels_from_the_vacuum_eV": {"about": "An empty level within 1.2 eV of the vacuum is left out.", "r²SCAN+rVV10": {"free_adsorbate": {"highest_filled": -7.5}}}, "notes_on_the_results": {"doubts": ["In RPBE an atom of the slab far from the adsorbate moved by 0.3 Å, so that value may depend on the size of the cell, and compare two forms of the slab.", "It counts as whole, but has 1 Si–Si and 1 Si–H bonds stretched by over 18%, and so has gone part of the way to a reaction."]}, "runs_below": "They are those on the slab with its adsorbate, and any that ran out of memory. The references' had like inputs, and are left out with their warnings. The first steps were stopped after six on purpose, which the DFT code can call a failure.", "run_times": ["relaxations with a learned potential, and not DFT (104 atoms): 24 s on one shared H100.", "search for poses with the learned potential PET-MAD-S 1.6.0 and D3 (104 atoms): 939 s on 16 vCPUs (AMD EPYC).", "r²SCAN+rVV10 first steps from several poses in the DFT code, 3 runs (104 atoms): 649 to 1,010 s each on 8 vCPUs (AMD EPYC).", "r²SCAN+rVV10 relaxation, 3 runs (104 atoms): 205 to 774 s each on 8 vCPUs (AMD EPYC).", "r²SCAN+rVV10 single point, 2 runs (104 atoms): 300 to 301 s each on 16 vCPUs (AMD EPYC).", "rev-vdW-DF2 relaxation, 2 runs (104 atoms): 189 to 392 s each on 8 vCPUs (AMD EPYC).", "rev-vdW-DF2 single point, 2 runs (104 atoms): 64 to 79 s each on 16 vCPUs (AMD EPYC).", "vdW-DF2 relaxation, 2 runs (104 atoms): 706 to 724 s each on 8 vCPUs (AMD EPYC).", "vdW-DF2 single point, 2 runs (104 atoms): 107 to 109 s each on 16 vCPUs (AMD EPYC).", "optB88-vdW relaxation, 2 runs (104 atoms): 227 to 326 s each on 8 vCPUs (AMD EPYC).", "optB88-vdW single point, 2 runs (104 atoms): 83 to 86 s each on 16 vCPUs (AMD EPYC).", "RPBE relaxation, 2 runs (104 atoms): 142 to 300 s each on 8 vCPUs (AMD EPYC).", "RPBE single point, 2 runs (104 atoms): 67 to 79 s each on 16 vCPUs (AMD EPYC)."]}